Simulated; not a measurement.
{"formula": "RbTlS", "space_group": "Pnma", "property": "relaxed structure and formation energy", "method": {"name": "r²SCAN+rVV10", "program": "our DFT code"}, "notes": ["A learned potential took the relaxation's first steps, and DFT finished it. No distortion of lower symmetry was looked for, except any that an order of spins or orbitals brings, so the crystal may be unstable against one.", "The values with spin–orbit coupling rest on a further run, with no atom moved. All the others leave it out. In our tests on six compounds, our DFT code and VASP differed by 0.01 eV per atom on average in the coupling's effect on the formation energy.", "The hull is built from a list of measured and predicted phases of these elements, in the same method. Most of those were relaxed by a learned potential and then loosely by DFT, which in a few left the potential's cell as it was.", "Without spin–orbit coupling, which lowers free atoms of Tl, Pb, Bi and Po, the cohesive energy is too high.", "The formation energy is relative to bcc Rb, hcp Tl and orthorhombic S₈.", "Our list of phases has no other structure of this formula, so none was compared.", "The gap in r²SCAN+rVV10 is typically 20 to 30% too narrow, by our tests."], "values": {"formation_energy_eV_per_atom": -0.885, "energy_above_hull_meV_per_atom": 0, "cohesive_energy_eV_per_atom": 2.97, "band_gap_eV": 1.91, "gap_is_direct": false, "least_direct_gap_eV": 2.04, "density_g_per_cm3": 5.53, "volume_Å3_per_atom": 32.25, "magnetic_order": "none", "formation_energy_with_spin_orbit_eV_per_atom": -0.861, "band_gap_with_spin_orbit_eV": 1.84, "least_direct_gap_with_spin_orbit_eV": 1.93, "dimensions_of_bonding": 3, "is_polar": false, "nearest_neighbours_Å": {"Tl–S": 2.82, "Rb–S": 3.32}, "neighbours": {"Rb": "4 S (2 at 3.32 and 2 at 3.36 Å) [RbS₄, all to one side, with angles of 75, 76, 100 and 156°]", "Tl": "3 S (2 at 2.82 and 1 at 2.87 Å) [TlS₃ trigonal pyramid]", "S": "3 Tl (2 at 2.82 and 1 at 2.87 Å) and 4 Rb (2 at 3.32 and 2 at 3.36 Å)"}, "shortest_distances_of_other_pairs_Å": {"Rb–Tl": 3.69, "Tl–Tl": 3.88, "Rb–Rb": 3.98}, "lowest_mixture_of_other_formulas": [{"formula": "Rb9Tl2S7", "space_group": "P2_1", "share_of_atoms": 0.667, "formation_energy_eV_per_atom": -1.12, "structure_is_by_analogy": true}, {"formula": "Tl2S", "space_group": "P3", "share_of_atoms": 0.222, "formation_energy_eV_per_atom": -0.418, "structure_is_from": "the Materials Project"}, {"formula": "Tl", "share_of_atoms": 0.111}], "energy_above_that_mixture_meV_per_atom": -45}, "structure": {"cell": {"a": 7.708, "b": 4.077, "c": 12.315}, "sites": [["Rb", "4c", 0.0374, 0.25, 0.21], ["Tl", "4c", 0.2967, 0.25, 0.9583], ["S", "4c", 0.1514, 0.25, 0.6137]], "relaxed_in": "r²SCAN+rVV10", "before_relaxation": {"source": "a calculated one from the Open Quantum Materials Database", "space_group": "Pnma", "cell": {"a": 7.981, "b": 4.18, "c": 12.57}, "sites": [["Rb", "4c", 0.0416, 0.25, 0.212], ["Tl", "4c", 0.3037, 0.25, 0.9641], ["S", "4c", 0.1489, 0.25, 0.6183]]}}, "notes_on_the_results": {"notes": ["Through its 3 S, Tl shares edges with 2 Tl, and corners with 2 Tl (Tl–S–Tl 92°). That count leaves out Rb.", "The relaxed crystal is itself among the listed phases, one from OQMD.", "No moments survive from a start with parallel spins.", "The band gap is indirect, from Γ to the zone-boundary point k = (0.5, 0, 0.5). The least direct gap lies at a point near k = (0.4, 0, 0). Here k is in the reciprocal axes of the conventional cell."], "on_the_method": {"known_error": "On compounds with a large volume per atom in our tests, it missed measured formation enthalpies by 0.06 eV per atom and volumes by 1.7% on average. Its competing phases and elements may have used any of our builds. Put on one zero, their energies agreed within 0.13 meV per atom in nine of ten, but about one magnetic run in fifty ended in another state."}}, "run_times": {"relaxation_and_ground_state": ["The learned potential PET-MAD, first guess at the structure, which DFT may not use (12 atoms): 21 s on 4 vCPUs (Intel Xeon).", "Our DFT code, r²SCAN+rVV10 single point, 3 runs (12 atoms): from 8 s (16 k-points) to 18 s (135 k-points) on 4 vCPUs (Intel Xeon), summing to 43 s.", "Our DFT code, r²SCAN+rVV10 relaxation (12 atoms, 30 k-points, 6 steps): 7 s on 16 vCPUs (Intel Xeon).", "Our DFT code, r²SCAN+rVV10 single point with band energies (12 atoms, 24 k-points, bands at 66 k-points): 7 s on 16 vCPUs (Intel Xeon).", "Our DFT code, r²SCAN+rVV10 single point with band energies, 2 runs (12 atoms, 24 k-points): 10 s (bands at 8 k-points) and 13 s (bands at 18 k-points) on 4 vCPUs (Intel Xeon).", "Our DFT code, r²SCAN+rVV10+SOC single point with band energies (12 atoms, 16 k-points, bands at 15 k-points): 9 s on 16 vCPUs (Intel Xeon).", "Together these used 12 vCPU-minutes."]}}